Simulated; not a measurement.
{"formula": "ScNi3Zn9", "space_group": "C2/m", "property": "Bader charges", "method": {"name": "r²SCAN, with Bader's analysis of the density", "program": "our DFT code", "known_error": "In our tests on over 100 crystals, our DFT code's and VASP's mean charges of an element differed by 0.01 e in the median, and by about 0.3 e at most, in perchlorates, where our DFT code's match a calculation with all the electrons."}, "notes": ["Sites are numbered by element in the order of the structure's list, and are given only where an element's atoms differ by 0.05 e or more.", "A Bader charge is not an oxidation state: in a salt it's usually smaller, and in an alloy it also counts how the atoms share the space.", "Our own script averages the atoms' charges, and gives any maximum of the density on a bond between two like atoms of a non-metal or metalloid to those atoms.", "Electrons between the atoms, as in an electride, count as an atom's unless the density has a maximum there."], "structure": {"cell": {"a": 4.942, "b": 11.978, "c": 6.446, "beta": 111.7}, "sites": [["Sc", "2a", 0, 0, 0], ["Ni", "2c", 0, 0, 0.5], ["Ni", "4e", 0.25, 0.25, 0], ["Zn", "2d", 0, 0.5, 0.5], ["Zn", "8j", 0.1102, 0.3899, 0.2133], ["Zn", "8j", 0.1535, 0.1739, 0.3351]], "relaxed_in": "r²SCAN", "starting_structure": "a calculated one from the Alexandria database"}, "values": {"mean_charges_e": {"Sc": 1.6, "Ni": -0.45, "Zn": -0.03}, "charges_of_unlike_sites_e": {"Ni1": -0.5, "Ni2": -0.43, "Zn1": -0.1, "Zn2": -0.06, "Zn3": 0.03}, "mean_basin_volumes_Å3": {"Sc": 11.8, "Ni": 13.3, "Zn": 14.0}}, "ground_state": {"method": "r²SCAN", "program": "our DFT code", "energy_above_hull_meV_per_atom": 1, "magnetic_order": "none"}, "run_times": {"this_property": ["Our DFT code, r²SCAN single point with Bader charges (13 atoms, 600 k-points): 32 s on 16 vCPUs (AMD EPYC)."]}}